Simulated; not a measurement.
{"subject": "Diffusion of one Ru adatom on monolayer 1T-PtSe₂", "series": ["Adatoms on monolayer 1T-PtSe₂, in which the adatom changes", "Ru adatoms on free-standing monolayers, in which the monolayer changes"], "substrate": "The cell has Pt₁₆Se₃₂ and one adatom, in 14.74 × 14.74 Å at 60°, and is 18.2 Å high. The sheet is free-standing, with no atom held, and its unstrained r²SCAN+rVV10 lattice constant is 3.684 Å. The clean slab was relaxed in each semilocal method, also from one random shake, which found nothing lower by over 0.02 eV.", "method": {"r²SCAN+rVV10": "Plane-wave PAW in the DFT code, with a cutoff of 570 eV (the middle of a smooth one), 2 × 2 k-points centred on Γ, Gaussian smearing of 0.01 eV extrapolated to zero, and a dipole correction. Spin is collinear, with a free moment. Each site and saddle is converged to 0.03 eV/Å on DFT's own forces, and each saddle's DFT curvature along its path is negative or nearly zero, unless a doubt says otherwise. Forces had an SCF tolerance of 1e-6 eV an atom, which is looser than the default. Each energy had the default, and the program's search for lower electronic states.", "rev-vdW-DF2": "Converged in the same way at its own lattice constant (+0.9%), with a cutoff of 420 eV. Its points began at r²SCAN+rVV10's, and it had no search of its own for other sites or paths.", "PBEsol": "Converged in the same way at its own lattice constant (+0.4%), with a cutoff of 420 eV. Its points began at r²SCAN+rVV10's, and it had no search of its own for other sites or paths.", "HSE06+D3(BJ)": "Single points on r²SCAN+rVV10's structures, at 420 eV, with the search for lower electronic states. D3 has its published weights, under which its coefficients can jump along a path, so the barriers are HSE06's without it. Only each route's highest saddle was repeated.", "search": "The learned potential PET-MAD-S v1.6.0 and then PET-OMat-S v1.0.0, corrected to this case's 53 r²SCAN+rVV10 points, proposed the structures. From 8 unlike places it found 2 sites and traced 2 paths between sites. Exchange with the surface's atoms isn't covered. Every energy here is DFT's, but which sites a saddle joins, and the stability of each point in other directions, rest on that corrected potential.", "left_out": "The energies have no zero-point or thermal part, and no spin–orbit coupling. The cell is neutral, and the surface has no defects but those named."}, "known_errors": ["Against 87 measured barriers on flat faces, mostly of metals, r²SCAN+rVV10's median error is 26% (0.08 eV), more often too high than too low, which misses our mark of 20%. Between cases that share an adatom or a substrate and differ by over 0.1 eV, it has the right order in 169 of 186 pairs, with a mean error of 47% of the mean difference. The measurements have errors too, and those of different laboratories sometimes differ severalfold. Only 9 of them aren't on metals (Ge(001), Si(001), TiO2(110), graphene), and there the median error is 31% (0.09 eV), or 26% in PBEsol.", "Against 26 measured adsorption energies of metal atoms, nearly all on metals, r²SCAN+rVV10's median error is 26% (0.53 eV; always guessing the measured median gives 15%), and it binds too strongly in 21. That misses our mark of 10%.", "A harder search from other starts, begun on another potential, was made for 10 random cases of this sort. It changed 1 of 8 barriers by over 0.03 eV (+0.03 eV), and 1 more had a value in only one of the searches. Rearranged structures are only met by chance, and it met one over 0.1 eV below the usual search's lowest in none of those cases. In one its lowest site was 0.4 eV (15%) higher.", "In 5 random cases on sheets, a wider cell changed barriers by a mean of 0.01 eV (2% of their mean size) and at most 0.02 eV, and adsorption energies by a mean of 0.03 eV (1% of their mean size) and at most 0.08 eV. In 1 case the larger cell gave no barrier."], "meanings": "An adsorption energy is from the clean slab and the free atom, and is negative where the atom binds. A barrier for hopping is the highest saddle on the lowest route that was found from the adatom's lowest site to a copy of it, less that site's energy. A structure counts as rearranged, and not as a site, if an atom of the slab has left its place, or if the adatom lies over 2 Å below where it would touch the slab from above (by covalent radii).", "doubts": ["Some of these results are doubtful; see the notes after them."], "energies_eV": {"barrier for hopping, in the easiest direction": {"r²SCAN+rVV10": 0.808, "rev-vdW-DF2": 0.895, "PBEsol": 0.925, "HSE06": 0.756}, "adsorption energy": {"r²SCAN+rVV10": -3.028, "rev-vdW-DF2": -3.5, "PBEsol": -3.969, "HSE06+D3(BJ)": -2.718}}, "agreement_between_methods": ["The barrier for hopping spans 0.169 eV among these 4 methods, or 20% of their mean size.", "The adsorption energy spans 1.251 eV among these 4 methods, or 38% of their mean size.", "They agree on the sign of each energy that more than one of them gives."], "rates_per_second": {"about": "At 25, 100, 250 and 400 °C, for crossing one copy of that saddle from the site that its barrier counts from, by transition-state theory with no tunnelling or recrossing. The prefactors haven't been checked against measurements, and an error of 0.1 eV in a barrier changes a rate 49-fold at 25 °C and 5.6-fold at 400 °C.", "hopping, in the easiest direction": {"prefactor": "6.2e12, 7.8e12, 1.1e13, 1.4e13 (assumed to be kT/h, so these rates may be tenfold off or more)", "r²SCAN+rVV10": "1.4e-1, 9.5e1, 1.8e5, 1.3e7", "rev-vdW-DF2": "4.6e-3, 6.4e0, 2.6e4, 2.8e6", "PBEsol": "1.4e-3, 2.5e0, 1.3e4, 1.7e6", "HSE06": "1.0e0, 4.8e2, 5.7e5, 3.1e7", "fastest_over_slowest": "7.2e2, 1.9e2, 42, 18"}}, "routes_in_r²SCAN+rVV10": {"barrier for hopping, in the easiest direction": "Routes of this height span the whole plane. On the corrected potential one of them has 2 moves, of 0.5 and 3.2 Å, and advances by (3.7, 0.0) Å."}, "sites_and_saddles_in_r²SCAN+rVV10": {"lowest site": {"place": "0.3 Å from the site above Pt", "nearest_neighbours_A": "1 Se at 2.33, 2 Se at 2.48, 1 Pt at 2.62", "height_over_the_clean_slab's_outermost_atom_A": 1.05, "most_displaced_atom_of_the_slab": "Se, by 0.54 Å", "adatom's_Bader_charge_e": 0.35, "adatom's_Hirshfeld_moment_muB": 1.48, "cell's_moment_muB": 2.0, "highest_filled_and_lowest_empty_level_at_the_sampled_k_points_from_the_vacuum_eV": {"r²SCAN+rVV10": [-5.03, -4.59], "HSE06+D3(BJ)": [-5.22, -4.33]}, "atoms_around_the_adatom_A": "Ru 0.00 0.00 0.00; Se 1.93 1.11 -0.68; Se -2.07 0.86 -1.06; Se -0.29 -2.23 -1.06; Pt -0.42 -0.24 -2.57; Pt 3.44 -0.13 -2.28; Pt 1.60 3.04 -2.28; Se -0.21 1.98 -3.65; Se 1.61 -1.18 -3.65"}, "saddle of the hop": {"energy_over_the_lowest_site_eV": 0.808, "place": "the site above a chalcogen of the lower plane", "nearest_neighbours_A": "1 Se at 2.41, 1 Se at 2.46, 1 Se at 2.52", "height_over_the_clean_slab's_outermost_atom_A": 1.34, "most_displaced_atom_of_the_slab": "Se, by 0.14 Å", "adatom's_Bader_charge_e": 0.41, "adatom's_Hirshfeld_moment_muB": 2.16, "cell's_moment_muB": 2.5, "adatom's_rough_share_of_the_motion_along_the_path": 0.39, "atoms_around_the_adatom_A": "Ru 0.00 0.00 0.00; Se -0.14 2.05 -1.25; Se 1.70 -1.28 -1.24; Se -1.82 -1.23 -1.24; Pt 1.73 0.90 -2.56; Pt -1.93 0.92 -2.61; Pt -0.08 -2.32 -2.67; Se -0.08 -0.14 -3.94"}}, "clean_surface": {"band_edges_on_a_Γ_centred_3x3_mesh_from_the_vacuum_eV": {"r²SCAN+rVV10": [-5.95, -4.36], "HSE06+D3(BJ)": [-6.08, -4.12]}, "the_same_at_the_k_points_of_the_adatom's_runs,_which_can_miss_the_edges": {"r²SCAN+rVV10": [-5.95, -4.35], "HSE06+D3(BJ)": [-6.08, -4.12]}}, "free_atom": {"moment_muB": {"r²SCAN+rVV10": 4.0, "rev-vdW-DF2": 4.0, "PBEsol": 4.0, "HSE06+D3(BJ)": 4.0}}, "notes_on_the_results": {"doubts": ["In r²SCAN+rVV10 the saddle of the hop has partly filled or nearly touching levels, so the energy and moment there may depend on the cell and the k-mesh, and no polaron was sought.", "In HSE06+D3(BJ) the saddle of the hop has partly filled or nearly touching levels, so the energy and moment there may depend on the cell and the k-mesh, and no polaron was sought."]}, "run_times": ["r²SCAN+rVV10 scan of a sheet's lattice constant in the DFT code (3 atoms): 21 s on 8 vCPUs (AMD EPYC).", "r²SCAN+rVV10 relaxation of a clean slab (48 atoms): 189 s on 16 vCPUs (AMD EPYC).", "search for sites and paths on the learned potential PET-MAD-S v1.6.0 (49 atoms): 71 s on 8 vCPUs (Intel Xeon).", "r²SCAN+rVV10 single points that steer the search in the DFT code, 5 runs (49 atoms): 310 to 1,192 s each on 16 vCPUs (AMD EPYC, AMD EPYC 9755, Intel Xeon, Intel Xeon Platinum 8488C).", "search for sites and paths on the learned potential PET-OMat-S v1.0.0, corrected to the DFT points so far, 5 runs (49 atoms): 101 to 888 s each on 8 vCPUs (AMD EPYC).", "r²SCAN+rVV10 points that settle a minimum, and its search for lower states, in the DFT code, 2 runs (49 atoms): 1,527 to 1,708 s each on 16 vCPUs (Intel Xeon).", "r²SCAN+rVV10 points that settle a saddle, and its search for lower states, in the DFT code, 3 runs (49 atoms): 4,415 to 15,601 s each on 16 vCPUs (AMD EPYC, Intel Xeon).", "r²SCAN+rVV10 single point of a clean slab, with the search for lower states, in the DFT code (48 atoms): 529 s on 16 vCPUs (Intel Xeon).", "r²SCAN+rVV10 states of a free atom in the DFT code (1 atoms): 60 s on 8 vCPUs (AMD EPYC).", "r²SCAN+rVV10 single point of a clean slab, for its band edges, in the DFT code (48 atoms): 19 s on 32 vCPUs (Intel Xeon).", "rev-vdW-DF2 scan of a sheet's lattice constant in the DFT code (3 atoms): 20 s on 8 vCPUs (AMD EPYC).", "rev-vdW-DF2 relaxation of a clean slab, 2 runs (48 atoms): 35 to 145 s each on 16 vCPUs (Intel Xeon, Intel Xeon Platinum 8488C).", "rev-vdW-DF2 single point of a clean slab, with the search for lower states, in the DFT code (48 atoms): 95 s on 16 vCPUs (Intel Xeon).", "rev-vdW-DF2 states of a free atom in the DFT code (1 atoms): 24 s on 8 vCPUs (AMD EPYC).", "rev-vdW-DF2 points that settle a minimum, and its search for lower states, in the DFT code (49 atoms): 228 s on 16 vCPUs (AMD EPYC).", "rev-vdW-DF2 points that settle a saddle, and its search for lower states, in the DFT code (49 atoms): 1,167 s on 16 vCPUs (AMD EPYC).", "PBEsol scan of a sheet's lattice constant in the DFT code (3 atoms): 13 s on 8 vCPUs (AMD EPYC).", "PBEsol relaxation of a clean slab, 2 runs (48 atoms): 21 to 378 s each on 16 vCPUs (AMD EPYC, Intel Xeon).", "PBEsol single point of a clean slab, with the search for lower states, in the DFT code (48 atoms): 104 s on 16 vCPUs (Intel Xeon).", "PBEsol states of a free atom in the DFT code (1 atoms): 14 s on 8 vCPUs (AMD EPYC).", "PBEsol points that settle a minimum, and its search for lower states, in the DFT code (49 atoms): 695 s on 16 vCPUs (Intel Xeon).", "PBEsol points that settle a saddle, and its search for lower states, in the DFT code (49 atoms): 426 s on 16 vCPUs (AMD EPYC).", "HSE06+D3(BJ) single point of a clean slab, with the search for lower states, in the DFT code (48 atoms): 36 s on one H100.", "HSE06+D3(BJ) states of a free atom in the DFT code (1 atoms): 29 s on 8 vCPUs (AMD EPYC).", "HSE06+D3(BJ) single point of a clean slab, for its band edges, in the DFT code (48 atoms): 9 s on one H100.", "HSE06+D3(BJ) single points, with the search for lower states, in the DFT code (49 atoms): 135 s on one H100."]}